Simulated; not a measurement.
{"material": "Sb(0001) on TiSi₂(010) (C54 structure)", "family": "metal films on silicides and a germanide", "design": {"metal": "Sb(0001)", "substrate": "TiSi2(010)"}, "interface": "Sb(0001) on TiSi₂(010) (C54 structure)", "metal_structure": "α-arsenic", "model": "A clean film on a clean face, at 0 K. It is strained to a common cell with at least six of its atoms to a layer, and never to a smaller one or a multiple of that, even where the two lattices match, so it usually meets the face at many different sites. The work of adhesion is the work to part them, or twice the metal's surface energy if that is less. The contact angle follows from it by the Young–Dupré equation.", "method": "r²SCAN+rVV10 with PAW at 450 eV, in the DFT code. The learned potential PET-MAD searched for the face's reconstruction and the film's placing, and DFT relaxed the lowest that it found, with the ceramic's lower half held and the film's outer layers rigid. There is no dipole correction. Each material's crystal and surface energy, and an insulator's band edges, were calculated once beforehand, and aren't among this design's timed runs.", "check_against_measurements": {"summary": "No measurement of wetting was found for these crystals, so the values are unchecked. On insulating oxides and halides, the same method's changes were 0.73 J/m² off, against 0.84 for predicting none.", "properties": {}}, "work_of_adhesion_J_per_m2": 0.6, "work_to_part_J_per_m2": 0.89, "work_to_part_before_sides_relax_J_per_m2": 1.23, "work_to_part_by_PET_MAD_J_per_m2": 0.63, "given_back_as_sides_relax_J_per_m2": {"film": 0.25, "ceramic": 0.09}, "contact_angle_degrees": 0, "metal_surface_energy_J_per_m2": 0.3, "ceramic_surface_energy_mean_of_both_faces_J_per_m2": 2.17, "first_layer_above_highest_ceramic_atom_angstrom": 1.9, "first_layer_to_nearest_ceramic_atom": {"Sb–Si": {"least_angstrom": 2.7, "mean_angstrom": 2.95, "film_atoms": 9, "film_atoms_near_the_least": 6, "near_means_within_angstrom": 0.35}, "Sb–Ti": {"least_angstrom": 2.79, "mean_angstrom": 3.06, "film_atoms": 9, "film_atoms_near_the_least": 7, "near_means_within_angstrom": 0.35}}, "in_the_top_angstrom_of_a_cell_of_the_bare_face": "1 Si and 1 Ti", "area_angstrom2": 142.2, "film_principal_strains": [0.0017, -0.0278], "angle_as_laid_between_film_shortest_in_plane_bond_and_face_shortest_repeat_degrees": 19.6, "k_mesh": [3, 2, 1], "crystals": ["TiSi₂ is indexed in Fddd, with a = 4.771 Å, b = 8.210 Å, c = 8.514 Å, as DFT relaxed it. It started from the Crystallography Open Database's entry 1532210, which PET-MAD relaxed first.", "Sb is indexed in R-3m, with a = 4.328 Å, c = 11.344 Å, as DFT relaxed it. It started from the Crystallography Open Database's entry 9009655, which PET-MAD relaxed first."], "structure_relaxed_by_PET_MAD": {"cell_angstrom": [[-11.927, 4.257, 0.0], [-9.541, -8.514, 0.0], [0.0, 0.0, 29.573]], "elements": ["Si", "Si", "Si", "Si", "Si", "Si", "Si", "Ti", "Ti", "Ti", "Ti", "Ti", "Ti", "Ti", "Si", "Si", "Si", "Si", "Si", "Si", "Si", "Si", "Si", "Si", "Si", "Si", "Si", "Si", "Ti", "Ti", "Ti", "Ti", "Ti", "Ti", "Ti", "Si", "Si", "Si", "Si", "Si", "Si", "Si", "Si", "Si", "Si", "Si", "Si", "Si", "Si", "Ti", "Ti", "Ti", "Ti", "Ti", "Ti", "Ti", "Si", "Si", "Si", "Si", "Si", "Si", "Si", "Si", "Si", "Si", "Si", "Si", "Si", "Si", "Ti", "Ti", "Ti", "Ti", "Ti", "Ti", "Ti", "Si", "Si", "Si", "Si", "Si", "Si", "Si", "Sb", "Sb", "Sb", "Sb", "Sb", "Sb", "Sb", "Sb", "Sb", "Sb", "Sb", "Sb", "Sb", "Sb", "Sb", "Sb", "Sb", "Sb", "Sb", "Sb", "Sb", "Sb", "Sb", "Sb", "Sb", "Sb", "Sb", "Sb", "Sb", "Sb", "Sb", "Sb", "Sb", "Sb", "Sb", "Sb", "Sb", "Sb", "Sb", "Sb", "Sb", "Sb", "Sb", "Sb", "Sb", "Sb", "Sb", "Sb", "Sb", "Sb", "Sb", "Sb", "Sb", "Sb"], "positions_angstrom": [[-14.11, -4.478, 5.5], [-9.339, -4.478, 5.5], [-11.724, -0.221, 5.5], [-16.495, -0.221, 5.5], [-6.954, -0.221, 5.5], [-2.183, -0.221, 5.5], [-18.88, -4.478, 5.5], [-17.927, -2.182, 6.058], [-13.157, -2.182, 6.058], [-3.615, -2.182, 6.058], [-8.386, -2.182, 6.058], [-10.771, 2.076, 6.058], [-6.001, 2.076, 6.058], [-10.771, -6.438, 6.058], [-16.638, -4.253, 6.697], [-11.867, -4.253, 6.697], [-14.252, 0.004, 6.697], [-7.096, -4.253, 6.697], [-9.482, 0.004, 6.697], [-4.711, 0.004, 6.697], [-21.408, -4.253, 6.697], [-15.545, -2.089, 7.199], [-10.774, -2.089, 7.199], [-13.16, 2.168, 7.199], [-6.004, -2.089, 7.199], [-8.389, 2.168, 7.199], [-13.16, -6.346, 7.199], [-8.389, -6.346, 7.199], [-14.34, -4.235, 8.166], [-9.569, -4.235, 8.166], [-11.954, 0.022, 8.166], [-4.798, -4.235, 8.166], [-7.184, 0.022, 8.166], [-2.413, 0.022, 8.166], [-19.11, -4.235, 8.166], [-17.89, -2.128, 8.786], [-13.119, -2.128, 8.786], [-3.578, -2.128, 8.786], [-8.349, -2.128, 8.786], [-10.734, 2.128, 8.786], [-5.963, 2.128, 8.786], [-10.734, -6.385, 8.786], [-16.714, -4.256, 9.373], [-11.942, -4.265, 9.352], [-14.329, 0.016, 9.384], [-7.179, -4.255, 9.388], [-9.554, 0.008, 9.37], [-4.783, 0.002, 9.383], [-0.01, 0.006, 9.368], [-15.515, -2.11, 10.082], [-10.735, -2.119, 10.009], [-13.134, 2.142, 10.041], [-5.968, -2.125, 10.046], [-8.369, 2.12, 10.077], [-13.138, -6.374, 10.084], [-8.35, -6.382, 10.143], [-14.337, -4.266, 10.915], [-9.579, -4.227, 11.046], [-11.919, 0.037, 11.028], [-4.755, -4.174, 11.026], [-7.181, -0.021, 10.982], [-2.413, -0.019, 10.944], [-19.109, -4.329, 10.837], [-17.778, -1.999, 11.234], [-13.015, -2.064, 11.205], [-3.585, -2.094, 11.492], [-8.383, -2.14, 11.308], [-10.732, 2.124, 11.37], [-15.479, -6.344, 11.273], [-10.662, -6.342, 11.307], [-16.755, -4.232, 12.224], [-12.007, -4.259, 12.175], [-14.304, -0.038, 12.204], [-7.205, -4.284, 12.209], [-9.548, -0.039, 12.239], [-4.828, 0.037, 12.239], [-11.941, 4.247, 12.275], [-14.741, -2.629, 12.659], [-10.806, -2.168, 12.632], [-13.062, 2.056, 12.648], [-6.2, -2.02, 12.668], [-7.834, 1.784, 12.712], [-12.522, -6.745, 12.706], [-7.311, -7.177, 12.738], [-27.187, -3.072, 14.873], [-24.177, -0.09, 14.952], [-30.364, -5.664, 14.759], [-23.483, -4.385, 14.653], [-20.223, -1.227, 14.783], [-26.422, -7.262, 14.908], [-31.314, -1.455, 14.472], [-28.253, 1.2, 14.939], [-34.63, -4.438, 14.819], [-24.859, -2.441, 16.491], [-21.788, 0.611, 16.424], [-27.994, -5.334, 16.469], [-20.999, -3.763, 16.125], [-17.861, -1.024, 16.43], [-24.002, -6.734, 16.489], [-28.99, -1.197, 16.362], [-25.823, 1.755, 16.457], [-32.107, -3.781, 16.14], [-29.646, -3.388, 18.782], [-26.466, -0.55, 18.782], [-23.286, 2.288, 18.782], [-25.671, -4.807, 18.782], [-22.49, -1.969, 18.782], [-19.31, 0.869, 18.782], [-21.695, -6.226, 18.782], [-18.515, -3.388, 18.782], [-15.334, -0.55, 18.782], [-27.261, -2.915, 20.292], [-24.081, -0.077, 20.292], [-30.442, -5.753, 20.292], [-23.286, -4.334, 20.292], [-20.105, -1.496, 20.292], [-26.466, -7.172, 20.292], [-31.237, -1.496, 20.292], [-28.056, 1.342, 20.292], [-34.417, -4.334, 20.292], [-24.876, -2.442, 22.563], [-21.695, 0.396, 22.563], [-28.056, -5.28, 22.563], [-20.9, -3.861, 22.563], [-17.72, -1.023, 22.563], [-24.081, -6.699, 22.563], [-28.851, -1.023, 22.563], [-25.671, 1.815, 22.563], [-32.032, -3.861, 22.563], [-29.646, -3.388, 24.073], [-26.466, -0.55, 24.073], [-23.286, 2.288, 24.073], [-25.671, -4.807, 24.073], [-22.49, -1.969, 24.073], [-19.31, 0.869, 24.073], [-21.695, -6.226, 24.073], [-18.515, -3.388, 24.073], [-15.334, -0.55, 24.073]]}, "structure_relaxed_by_DFT": {"cell_angstrom": [[-11.927, 4.257, 0.0], [-9.541, -8.514, 0.0], [0.0, 0.0, 29.573]], "elements": ["Si", "Si", "Si", "Si", "Si", "Si", "Si", "Ti", "Ti", "Ti", "Ti", "Ti", "Ti", "Ti", "Si", "Si", "Si", "Si", "Si", "Si", "Si", "Si", "Si", "Si", "Si", "Si", "Si", "Si", "Ti", "Ti", "Ti", "Ti", "Ti", "Ti", "Ti", "Si", "Si", "Si", "Si", "Si", "Si", "Si", "Si", "Si", "Si", "Si", "Si", "Si", "Si", "Ti", "Ti", "Ti", "Ti", "Ti", "Ti", "Ti", "Si", "Si", "Si", "Si", "Si", "Si", "Si", "Si", "Si", "Si", "Si", "Si", "Si", "Si", "Ti", "Ti", "Ti", "Ti", "Ti", "Ti", "Ti", "Si", "Si", "Si", "Si", "Si", "Si", "Si", "Sb", "Sb", "Sb", "Sb", "Sb", "Sb", "Sb", "Sb", "Sb", "Sb", "Sb", "Sb", "Sb", "Sb", "Sb", "Sb", "Sb", "Sb", "Sb", "Sb", "Sb", "Sb", "Sb", "Sb", "Sb", "Sb", "Sb", "Sb", "Sb", "Sb", "Sb", "Sb", "Sb", "Sb", "Sb", "Sb", "Sb", "Sb", "Sb", "Sb", "Sb", "Sb", "Sb", "Sb", "Sb", "Sb", "Sb", "Sb", "Sb", "Sb", "Sb", "Sb", "Sb", "Sb"], "positions_angstrom": [[-14.11, -4.478, 5.5], [-9.339, -4.478, 5.5], [-11.724, -0.221, 5.5], [-16.495, -0.221, 5.5], [-6.954, -0.221, 5.5], [-2.183, -0.221, 5.5], [-18.88, -4.478, 5.5], [-17.927, -2.182, 6.058], [-13.157, -2.182, 6.058], [-3.615, -2.182, 6.058], [-8.386, -2.182, 6.058], [-10.771, 2.076, 6.058], [-6.001, 2.076, 6.058], [-10.771, -6.438, 6.058], [-16.638, -4.253, 6.697], [-11.867, -4.253, 6.697], [-14.252, 0.004, 6.697], [-7.096, -4.253, 6.697], [-9.482, 0.004, 6.697], [-4.711, 0.004, 6.697], [-21.408, -4.253, 6.697], [-15.545, -2.089, 7.199], [-10.774, -2.089, 7.199], [-13.16, 2.168, 7.199], [-6.004, -2.089, 7.199], [-8.389, 2.168, 7.199], [-13.16, -6.346, 7.199], [-8.389, -6.346, 7.199], [-14.34, -4.235, 8.166], [-9.569, -4.235, 8.166], [-11.954, 0.022, 8.166], [-4.798, -4.235, 8.166], [-7.184, 0.022, 8.166], [-2.413, 0.022, 8.166], [-19.11, -4.235, 8.166], [-17.89, -2.128, 8.786], [-13.119, -2.128, 8.786], [-3.578, -2.128, 8.786], [-8.349, -2.128, 8.786], [-10.734, 2.128, 8.786], [-5.963, 2.128, 8.786], [-10.734, -6.385, 8.786], [-16.711, -4.254, 9.371], [-11.93, -4.27, 9.359], [-14.328, 0.025, 9.376], [-7.184, -4.255, 9.381], [-9.545, 0.019, 9.386], [-4.789, -0.013, 9.401], [-0.001, 0.026, 9.418], [-15.509, -2.1, 10.086], [-10.736, -2.13, 10.003], [-13.131, 2.145, 10.041], [-5.968, -2.138, 10.079], [-8.37, 2.147, 10.108], [-13.135, -6.388, 10.008], [-8.373, -6.353, 10.191], [-14.363, -4.297, 10.925], [-9.63, -4.271, 10.993], [-11.87, 0.043, 11.054], [-4.721, -4.182, 10.926], [-7.178, 0.004, 10.957], [-2.409, 0.016, 10.866], [-19.125, -4.299, 10.887], [-17.757, -2.023, 11.282], [-13.042, -2.052, 11.184], [-3.546, -2.099, 11.577], [-8.478, -2.178, 11.359], [-10.705, 2.141, 11.456], [-15.54, -6.355, 11.352], [-10.834, -6.373, 11.561], [-16.737, -4.196, 12.203], [-12.048, -4.169, 12.205], [-14.286, -0.058, 12.169], [-7.183, -4.273, 12.128], [-9.494, -0.012, 12.265], [-4.804, 0.054, 12.195], [-12.004, 4.24, 12.29], [-14.741, -2.636, 12.687], [-11.01, -1.927, 12.671], [-12.951, 1.964, 12.657], [-6.476, -1.797, 12.667], [-8.038, 1.994, 12.846], [-13.281, -6.24, 12.621], [-7.514, -6.999, 12.717], [-27.343, -3.031, 14.865], [-24.261, -0.04, 14.973], [-30.576, -5.424, 14.904], [-24.054, -4.41, 13.973], [-20.17, -0.763, 14.659], [-26.611, -7.214, 14.847], [-31.311, -1.523, 14.707], [-28.407, 1.152, 14.958], [-34.799, -4.4, 14.863], [-24.822, -2.526, 16.328], [-21.896, 0.766, 16.415], [-28.121, -5.287, 16.506], [-21.184, -3.457, 15.074], [-17.925, -0.977, 16.431], [-24.175, -6.506, 16.236], [-29.026, -1.203, 16.545], [-25.987, 1.756, 16.468], [-32.366, -3.712, 16.358], [-29.787, -3.357, 18.741], [-26.606, -0.519, 18.741], [-23.426, 2.319, 18.741], [-25.811, -4.776, 18.741], [-22.631, -1.938, 18.741], [-19.45, 0.9, 18.741], [-21.836, -6.195, 18.741], [-18.655, -3.357, 18.741], [-15.475, -0.519, 18.741], [-27.401, -2.884, 20.251], [-24.221, -0.046, 20.251], [-30.582, -5.722, 20.251], [-23.426, -4.303, 20.251], [-20.245, -1.465, 20.251], [-26.606, -7.141, 20.251], [-31.377, -1.465, 20.251], [-28.196, 1.373, 20.251], [-34.557, -4.303, 20.251], [-25.016, -2.411, 22.522], [-21.836, 0.427, 22.522], [-28.196, -5.249, 22.522], [-21.04, -3.83, 22.522], [-17.86, -0.992, 22.522], [-24.221, -6.668, 22.522], [-28.992, -0.992, 22.522], [-25.811, 1.846, 22.522], [-32.172, -3.83, 22.522], [-29.787, -3.357, 24.032], [-26.606, -0.519, 24.032], [-23.426, 2.319, 24.032], [-25.811, -4.776, 24.032], [-22.631, -1.938, 24.032], [-19.45, 0.9, 24.032], [-21.836, -6.195, 24.032], [-18.655, -3.357, 24.032], [-15.475, -0.519, 24.032]]}, "work_of_adhesion_is_capped": "The calculated work to part is larger than the metal's own work of cohesion, so the work of adhesion is the latter. The work to part is the interface's, and a margin of under about 0.1 J/m² doesn't settle which would break first.", "run_times": ["search of a film's placings with PET-MAD (138 atoms): 167 s on 16 vCPUs (AMD EPYC).", "r²SCAN+rVV10 relaxation of a slab, 5 runs (54 to 138 atoms): 37 to 1,453 s each on 16 vCPUs (AMD EPYC, Intel Xeon)."]}